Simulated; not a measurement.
{"formula": "AlF3", "space_group": "P4/mbm", "property": "Seebeck coefficient against doping and temperature", "of": {"carriers": "holes"}, "method": {"name": "Boltzmann equation at a constant relaxation time, on r²SCAN's bands with spin–orbit coupling", "program": "The DFT code and BoltzTraP2 26.3.1", "known_error": "In our only tests with gaps over 1 eV in r²SCAN, on three oxides and TiCoSb, whose gaps reach 2.2 eV, it fell short of all 14 measured coefficients, typically by a third. Our checks add no k-points between the lines that a note describes, so a value can occasionally be off by several times what they show, above all where many bands cross near an edge, as in a supercell."}, "notes": ["Each mass is that of one parabolic band with as many holes and the same conductivity or Seebeck coefficient.", "The values without an axis are for grains of all orientations side by side.", "While one sign of carrier conducts, the coefficient depends on how the relaxation time changes with energy, and not on its length. The second set of values has scattering in proportion to the density of states, which in doped crystals missed measurements by more, nearly always falling short, and sometimes had the wrong sign.", "Doping only moves the Fermi level in the static crystal's bands, which is crude at 10²¹ per cm³. Phonon drag and polarons are left out, and whether the crystal can be so doped or so heated isn't calculated.", "The remaining notes are on the crystal's structure and ground state.", "The gap of a halide in r²SCAN is typically 25 to 35% too narrow, by our tests."], "caution": "Some of these results are doubtful; see the notes after them.", "values": {"net_doping_per_cm3": [1e+18, 1e+19, 1e+20, 1e+21], "seebeck_coefficient_microvolt_per_K": {"300 K": [761, 563, 365, 171], "600 K": [820, 622, 424, 226], "900 K": [854, 656, 458, 259]}, "seebeck_coefficient_with_scattering_by_density_of_states_microvolt_per_K": {"300 K": [729, 531, 336, 156], "600 K": [802, 604, 405, 209], "900 K": [833, 634, 436, 237]}, "seebeck_coefficient_by_axis_microvolt_per_K": {"a": {"300 K": [null, null, null, null], "600 K": [null, null, null, null], "900 K": [null, null, null, null]}, "c": {"300 K": [761, 563, 365, 170], "600 K": [822, 624, 425, 228], "900 K": [857, 658, 460, 262]}}, "conductivity_over_relaxation_time_1e18_per_ohm_m_s": {"300 K": [0.0071, 0.071, 0.71, 7.0], "600 K": [0.0065, 0.065, 0.65, 6.4], "900 K": [0.0058, 0.058, 0.58, 5.7]}, "conductivity_over_relaxation_time_by_axis_1e18_per_ohm_m_s": {"a": {"300 K": [null, null, null, null], "600 K": [null, null, null, null], "900 K": [null, null, null, null]}, "c": {"300 K": [0.016, 0.16, 1.6, 16], "600 K": [0.015, 0.15, 1.5, 14], "900 K": [0.013, 0.13, 1.3, 13]}}, "fermi_level_below_the_valence_band_top_eV": {"300 K": [-0.16, -0.1, -0.04, 0.03], "600 K": [-0.38, -0.26, -0.14, -0.01], "900 K": [-0.61, -0.43, -0.25, -0.07]}, "conductivity_mass_in_electron_masses": {"300 K": [4.0, 4.0, 4.0, 4.0], "600 K": [4.3, 4.3, 4.3, 4.4], "900 K": [4.9, 4.9, 4.9, 5.0]}, "seebeck_mass_in_electron_masses": {"300 K": [8.0, 8.0, 7.9, 7.4], "600 K": [6.3, 6.3, 6.3, 6.0], "900 K": [5.4, 5.4, 5.4, 5.3]}, "highest_power_factor_over_relaxation_time_1e10_W_per_m_K2_s": {"300 K": 20, "600 K": 32, "900 K": 38}, "doping_at_that_power_factor_per_cm3": {"300 K": 1e+21, "600 K": 1e+21, "900 K": 1e+21}, "seebeck_coefficient_at_that_power_factor_microvolt_per_K": {"300 K": 171, "600 K": 226, "900 K": 259}, "gap_of_these_bands_eV": 8.67}, "structure": {"cell": {"a": 11.488, "c": 3.597}, "sites": [["Al", "2c", 0, 0.5, 0.5], ["Al", "8j", 0.0759, 0.208, 0.5], ["F", "2d", 0, 0.5, 0], ["F", "4h", 0.2845, 0.7845, 0.5], ["F", "8i", 0.0773, 0.2085, 0], ["F", "8j", 0.0002, 0.3446, 0.5], ["F", "8j", 0.0671, 0.8588, 0.5]], "relaxed_in": "r²SCAN", "starting_structure": "a calculated one from the Materials Project"}, "ground_state": {"method": "r²SCAN", "program": "dft", "energy_above_hull_meV_per_atom": 15, "magnetic_order": "none"}, "notes_on_the_results": {"notes": ["The bands have a gap of 8.67 eV, against a gap of 8.68 eV without spin–orbit coupling.", "Within 0.3 eV of their top, the valence bands have maxima at Z (one valley), at A (one valley, 0.01 eV lower), at R (2 valleys, 0.04 eV lower), at a point near k = (0.25, 0.25, 0.5) (4 valleys, 0.07 eV lower) and further off at other points. Here k is in the reciprocal axes of the conventional cell. Valleys with a barrier of under 15 meV between them count as one. Where two bands cross, the interpolation can make the crossing look like a valley.", "The sums count the calculated bands' states within 1.2 eV of the band edges, with BoltzTraP2's limit on the Fermi function's argument (fd._FD_XMAX) set to 60. For the second set, our script finds the mean squared velocity at each energy in bins of 0.005 meV, on up to eight randomly shifted k-meshes.", "BoltzTraP2 interpolated the bands from 188 k-points that symmetry leaves distinct, and misses further points near the edges by about 3 meV. The crystal's lattice planes lie up to 11.5 Å apart, so each k-point near a band edge was put on a line of 12 across the zone, at right angles to those planes. As a check, the sums were repeated with lines of half as many, with other random shifts. That changes the given tables of Seebeck coefficients and conductivities by 3% or less, with a coefficient's size taken as at least 86 μV/K and at most 500. Any that it changes by over 5%, or doesn't give, is null, as is an axis's coefficient wherever its conductivity is. So is any mass or power factor that rests on one, or itself changes by over 10%, or whose best doping isn't settled.", "The highest power factor is sought among the dopings of 10¹⁷ to 10²¹ per cm³ that give the coefficient the carriers' own sign, and leave the Fermi level within 0.5 eV of the gap. At 300, 600 and 900 K it is still rising at one of those limits.", "The remaining notes are on the crystal's structure and ground state.", "The crystal lies 15 meV per atom above another structure of this formula, a measured one (COD 1000467) in space group R-3c."]}, "run_times": {"this_property": ["r²SCAN+SOC single point with band energies, 3 runs (40 atoms, 20 k-points): from 22 s (bands at 12 k-points) to 63 s (bands at 72 k-points) on 16 vCPUs (AMD EPYC), summing to 1.9 min.", "r²SCAN+SOC single point with band energies (40 atoms, 20 k-points, bands at 129 k-points): 3.5 min on 16 vCPUs (Intel Xeon).", "BoltzTraP2, band interpolation and Boltzmann transport, 2 runs (40 atoms, 40 bands): 36 s (188 irreducible k-points) and 37 s (101 irreducible k-points) on 4 vCPUs (AMD EPYC).", "BoltzTraP2, band interpolation and search for valleys (40 atoms, 40 bands, 65 irreducible k-points): 3 s on 4 vCPUs (AMD EPYC).", "Together these used 90 vCPU-minutes."]}}